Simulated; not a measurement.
{"formula": "CrBr3", "space_group": "R-3", "property": "the electronic and static permittivities, Born charges and optical vibrations at Γ", "method": {"name": "the dielectric response, starting from the crystal as relaxed in revPBE", "program": "our DFT code", "run_in": "revPBE", "as_run": ["Our DFT code calculated the response to a field and the vibrations at Γ by perturbation theory in revPBE, for the relaxed crystal, in its magnetic order."], "by_quantity": ["birefringence: revPBE, of the electrons alone, at long wavelengths; in size", "refractive index: revPBE, of the electrons alone, at long wavelengths"], "in_general": "Perturbation theory gives the electronic permittivity and, except in most magnets, the Born charges. Where it can't take the ground state's functional, another stands in. Harmonic vibrations give the ions' part. Against measurements, r²SCAN's electronic permittivity was typically 5% off (HSE06's 2%), at worst 31% high or 66% low, and the top frequency 3%. Across 120 crystals, r²SCAN's static permittivity was typically 4% off below 20, and 21% above. Our DFT code gives the electrons' response and force constants. A repeat uses VASP. Our own scripts take slopes where runs give only forces or Berry phases, impose symmetry and sum rules, find the modes, and apply Gonze and Lee's formulas.", "caveats": ["It is sometimes given in P3, a subgroup of this structure's R-3."]}, "notes": ["Our DFT code calculated the response to a field and the vibrations at Γ by perturbation theory in revPBE, for the relaxed crystal, in its magnetic order."], "caution": "Some of these results are doubtful; see the notes after them.", "values": {"electronic_permittivity": 3.56, "static_permittivity": 4.5, "refractive_index": 1.886, "birefringence": 0.6, "lowest_optical_vibration_at_Γ_in_cm⁻¹": 62, "highest_vibration_at_Γ_without_the_longitudinal_shift_in_cm⁻¹": 283, "highest_vibration_at_Γ_with_the_longitudinal_shift_in_cm⁻¹": 286}, "structure": {"cell": {"a": 6.552, "c": 25.645}, "sites": [["Cr", "6c", 0, 0, 0.1667], ["Br", "18f", -0.0299, 0.3035, 0.1103]], "relaxed_in": "revPBE", "starting_structure": "a measured one from the Crystallography Open Database"}, "notes_on_the_results": {"notes": ["Electronic permittivity ε∞, with the ions held: 4.26 in the plane of a and b and 2.14 along c, with a mean of 3.56. Well below the gap and above the vibrations, the mean gives a refractive index of 1.886, and the birefringence is 0.600, with the lower index for a field along c.", "Born charges in e, as means over directions: Cr +2.18 (principal values +0.73, +2.90 and +2.90), Br −0.73 (principal values −1.58, −0.58 and −0.01).", "Static permittivity, with the ions free and the cell held: 5.67 in the plane of a and b and 2.21 along c, with a mean of 4.51. Of the 0.96 that the ions add to the mean, 0.84 comes from the vibration at 225 cm⁻¹ (kinetic energy 79% Cr and 21% Br) and 0.09 from that at 138 cm⁻¹ (100% Br). The polar vibrations' mean frequency, weighted by what each adds and taken over inverse squares, is 210 cm⁻¹. That leaves out those under 138 cm⁻¹, which together add only 0.01.", "Optical vibrations at Γ, without the longitudinal shift, in cm⁻¹: 62 (×2), 69*, 88, 95* (×2), 111, 127 (×2), 138 (×2), 138* (×2), 163*, 165, 208, 225* (×2), 249 (×2), 283*. Those marked * are infrared-active. The lowest one's kinetic energy is 100% Br, and the highest one's 80% Cr and 20% Br. With the field that a long polar wave brings, the highest frequency in any direction is 286 cm⁻¹."], "on_the_method": {"caveats": ["Its layers, chains or molecules are all but unbound in this functional, so its volume probably depends on where the relaxation stopped."]}}, "run_times": {"this_calculation": ["Our DFT code, revPBE DFPT Γ-point phonons, permittivity and Born charges with their ground state (8 atoms, 4×4×4 k-mesh, 4×4×4 k-mesh for the field's response in a reduced basis, 384-point k-mesh for the sum of the electric susceptibility, spin-polarised): 78 s on 16 vCPUs (AMD EPYC)."]}}